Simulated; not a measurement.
{"formula": "Sr2Ag3GaSn4", "space_group": "P-4m2", "property": "Bader charges", "method": {"name": "r²SCAN, with Bader's analysis of the density", "program": "our DFT code", "known_error": "In our tests on over 100 crystals, our DFT code's and VASP's mean charges of an element differed by 0.01 e in the median, and by about 0.3 e at most, in perchlorates, where our DFT code's match a calculation with all the electrons."}, "notes": ["Sites are numbered by element in the order of the structure's list, and are given only where an element's atoms differ by 0.05 e or more.", "A Bader charge is not an oxidation state: in a salt it's usually smaller, and in an alloy it also counts how the atoms share the space.", "Our own script averages the atoms' charges, and gives any maximum of the density on a bond between two like atoms of a non-metal or metalloid to those atoms.", "Electrons between the atoms, as in an electride, count as an atom's unless the density has a maximum there.", "The values leave out spin–orbit coupling.", "The remaining notes are on the crystal's structure and ground state.", "r²SCAN puts grey tin, the reference for Sn, about 0.1 eV per atom too far below white tin, the metal (against the real difference in Mehl et al., arXiv:2010.07168). So a metal's formation energy can be about 0.1 eV too high for each Sn atom, as our fit to measured intermetallics also finds, with a wide scatter. That changes its energy above the hull only where elemental Sn is a competing phase."], "structure": {"cell": {"a": 4.571, "c": 12.126}, "sites": [["Sr", "2g", 0, 0.5, 0.2482], ["Ag", "1a", 0, 0, 0], ["Ag", "2g", 0, 0.5, 0.6424], ["Ga", "1b", 0.5, 0.5, 0], ["Sn", "1c", 0.5, 0.5, 0.5], ["Sn", "1d", 0, 0, 0.5], ["Sn", "2g", 0, 0.5, 0.8657]], "relaxed_in": "r²SCAN", "starting_structure": "a calculated one from the Alexandria database"}, "values": {"mean_charges_e": {"Sr": 1.42, "Ag": -0.55, "Ga": -0.08, "Sn": -0.28}, "charges_of_unlike_sites_e": {"Ag1": -0.41, "Ag2": -0.63, "Sn1": -0.12, "Sn2": -0.13, "Sn3": -0.43}, "mean_basin_volumes_Å3": {"Sr": 20.8, "Ag": 24.8, "Ga": 21.9, "Sn": 28.9}}, "ground_state": {"method": "r²SCAN", "program": "our DFT code", "energy_above_hull_meV_per_atom": 12, "magnetic_order": "none"}, "run_times": {"this_property": ["Our DFT code, r²SCAN single point with Bader charges (10 atoms, 384 k-points): 42 s on 4 vCPUs (AMD EPYC)."]}}